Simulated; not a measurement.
{"formula": "La3MgP2N6", "space_group": "P-3m1", "property": "orbital make-up of the electronic states", "method": {"name": "r²SCAN, with Löwdin's projections of the states", "program": "our DFT code", "known_error": "In our tests on 61 crystals, our DFT code and VASP agreed within 0.05 eV on a centre and 1 point on a share nine times in ten, but another choice of orbitals often changes a share by 10 to 60% of itself, and typically moves a centre by 0.1 eV, or by 0.3 for an early metal's d and 0.7 for a metal's p."}, "notes": ["Our DFT code projects the states on free atoms' orbitals, made orthogonal by Löwdin's method, and our own script averages over energy, so counts and shares are approximate.", "A shell's centre is the mean energy of the middle 80% of its filled states, over all its element's atoms, and its marks are the means around their 10% and 90% points. Its count includes its share of the bonds, so a formally empty shell has one too.", "What a shell has below the lowest energy that is counted, as in the 2s bands of N, O and F, is left out, so its count can be short.", "Energies are from the Fermi level, and states are counted down to −12 eV. A shell may have gaps between its marks, so its centre is a mean and needn't be a level. Weight in a distant band can pull a mark far out, and the centre too.", "Densities of states are of both spins, and are converged to about 5%, except beside narrow peaks and in dips. Those at the Fermi level are averaged over about 0.1 eV, so beside a steep edge they take in its tail.", "The rest of the states lies in shells that aren't named, such as most elements' outer s, or in no orbital, as between the atoms. Most metals' empty p shells aren't projected on, so their neighbours' counts and shares take in part of that weight.", "The d shell of La is wide enough to take in part of the neighbours' states, so its weight in the filled states and at the Fermi level can be too high.", "The f shell of La is empty in the free atom, so its count is mixed in from other states, and its weight in the filled states and at the Fermi level depends much on the projection."], "structure": {"cell": {"a": 5.61, "c": 6.362}, "sites": [["La", "1a", 0, 0, 0], ["La", "2d", "1/3", "2/3", 0.3468], ["Mg", "1b", 0, 0, 0.5], ["P", "2d", "1/3", "2/3", 0.8037], ["N", "6i", 0.1765, 0.8235, 0.7053]], "relaxed_in": "r²SCAN", "starting_structure": "a calculated one from the Alexandria database"}, "values": {"filled_shells": {"La 5d": {"electrons_per_atom": 1.4, "centre_eV": -3.07, "lower_mark_eV": -6.1, "upper_mark_eV": -0.8}, "La 4f": {"electrons_per_atom": 0.2, "centre_eV": -2.08, "lower_mark_eV": -5.2, "upper_mark_eV": -0.6}, "P 3p": {"electrons_per_atom": 1.8, "centre_eV": -4.6, "lower_mark_eV": -6.4, "upper_mark_eV": -0.6}, "N 2p": {"electrons_per_atom": 4.2, "centre_eV": -3.16, "lower_mark_eV": -6.2, "upper_mark_eV": -1.0}}, "states_at_the_fermi_level_per_eV_per_atom": 0.21, "mean_states_per_eV_per_atom_in_ranges_from_the_fermi_level": {"−1.5 to 0 eV": 0.39, "−0.3 to 0 eV": 0.32, "0 to 0.3 eV": 0.2, "0 to 1.5 eV": 0.056}, "shares_at_the_fermi_level_percent": {"N 2p": 47, "P 3p": 18, "La 5d": 16, "La 4f": 3, "the rest": 16}, "states_at_the_fermi_level_per_eV_per_atom_of_its_element": {"La 5d": 0.14, "La 4f": 0.027, "P 3p": 0.23, "N 2p": 0.2}}, "ground_state": {"method": "r²SCAN", "program": "our DFT code", "energy_above_hull_meV_per_atom": 56, "magnetic_order": "none"}, "notes_on_the_results": {"notes": ["Within 1.5 eV of the Fermi level the density of states, per eV and atom and averaged over about 0.1 eV, is highest (0.70) at the lower end of that range. Within 1.5 eV of the Fermi level it is lowest (0.000) at +1.15 eV.", "The remaining notes are on the crystal's structure and ground state.", "The ground state's Fermi level lies about 0.6 eV below a gap of about 1.2 eV, with 1 hole between them for every 12 atoms."]}, "run_times": {"this_property": ["Our DFT code, r²SCAN single point with density of states (12 atoms, 294 k-points, 2,156-point k-mesh for the density of states): 15 s on 16 vCPUs (AMD EPYC)."]}}